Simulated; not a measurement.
{"formula": "Ca3Cu2O4Br2", "space_group": "I4/mmm", "property": "relaxed structure and formation energy", "method": {"name": "r²SCAN+rVV10", "program": "dft", "known_error": "On layered crystals in our tests, it missed measured formation enthalpies by 0.08 eV per atom and volumes by 1.9% on average. Its competing phases and elements may have used any of our builds. Put on one zero, their energies agreed within 0.13 meV per atom in nine of ten, but about one magnetic run in fifty ended in another state."}, "notes": ["A learned potential took the relaxation's first steps, and DFT finished it. No distortion of lower symmetry was looked for, except any that an order of spins or orbitals brings, so the crystal may be unstable against one.", "The hull is built from a list of measured and predicted phases of these elements, in the same method. Most of those were relaxed by a learned potential and then loosely by DFT, which in a few left the potential's cell as it was.", "In our tests the cohesive energies of 22 transition metals missed by 0.4 eV per atom on average, and a compound carries its elements' errors in proportion.", "A label such as Ca1 counts that element's sites, in the structure's order.", "The formation energy is relative to fcc Ca, fcc Cu, O₂ molecules and solid Br₂.", "Our list of phases has no other structure of this formula, so none was compared.", "Its gap is called direct or indirect in the zone of the magnetic cell, which is twice as large as the crystal's primitive cell and folds its bands.", "Without a U, the gap in r²SCAN+rVV10 of a compound with moments on an open d shell can be several times too narrow.", "r²SCAN+rVV10 can choose the wrong magnetic order, or give one to a crystal that really has none."], "values": {"formation_energy_eV_per_atom": -2.154, "energy_above_hull_meV_per_atom": 0, "cohesive_energy_eV_per_atom": 4.81, "band_gap_eV": 0.5, "gap_is_direct": false, "least_direct_gap_eV": 1.3, "density_g_per_cm3": 4.54, "volume_Å3_per_atom": 15.68, "magnetic_order": "antiferromagnetic", "kind_of_order_is_decided_in_this_method": true, "net_moment_μB_per_formula_unit": 0.0, "dimensions_of_bonding": 2, "is_polar": false, "nearest_neighbours_Å": {"Cu–O": 1.92, "Ca–O": 2.45, "Cu–Br": 2.97}, "neighbours": {"Ca1": "8 O at 2.49 Å [CaO₈ cube]", "Ca2": "4 O at 2.45 Å and 4 Br at 3.05 Å [CaO₄Br₄ square antiprism]", "Cu": "4 O at 1.92 Å and 1 Br at 2.97 Å [CuO₄Br square pyramid]", "O": "2 Cu at 1.92 Å (177° apart) and 4 Ca (2 at 2.45 and 2 at 2.49 Å)", "Br": "1 Cu at 2.97 Å and 4 Ca at 3.05 Å"}, "shortest_distances_of_other_pairs_Å": {"Cu–Cu": 3.06, "Ca–Ca": 3.11, "Ca–Cu": 3.11}, "lowest_mixture_of_other_formulas": [{"formula": "Ca2CuO2Br2", "space_group": "I4/mmm", "share_of_atoms": 0.636, "formation_energy_eV_per_atom": -2.199, "structure_is_from": "the Materials Project"}, {"formula": "Ca2CuO3", "space_group": "Immm", "share_of_atoms": 0.218, "formation_energy_eV_per_atom": -2.473, "structure_is_from": "the Materials Project"}, {"formula": "CaCu3O4", "space_group": "Pm-3n", "share_of_atoms": 0.145, "formation_energy_eV_per_atom": -1.45, "structure_is_from": "the Materials Project"}], "energy_above_that_mixture_meV_per_atom": -3}, "structure": {"cell": {"a": 3.838, "c": 23.416}, "sites": [["Ca", "2a", 0, 0, 0], ["Ca", "4e", 0, 0, 0.1326], ["Cu", "4e", 0, 0, 0.4348], ["O", "8g", 0, 0.5, 0.0675], ["Br", "4e", 0, 0, 0.3078]], "relaxed_in": "r²SCAN+rVV10", "before_relaxation": {"source": "a calculated one from the Materials Project", "space_group": "I4/mmm", "cell": {"a": 3.88, "c": 23.918}, "sites": [["Ca", "2a", 0, 0, 0], ["Ca", "4e", 0, 0, 0.1326], ["Cu", "4e", 0, 0, 0.4342], ["O", "8g", 0, 0.5, 0.0678], ["Br", "4e", 0, 0, 0.3079]]}}, "notes_on_the_results": {"notes": ["Through its 8 O, Ca1 shares faces with 2 Ca, edges with 4 Ca and 8 Cu, and corners with 8 Ca. Through its 4 O and 4 Br, Ca2 shares faces with 5 Ca and 4 Cu, and corners with 8 Ca. Through its 4 O and 1 Br, Cu shares faces with 4 Ca, edges with 4 Ca, and corners with 4 Cu (Cu–O–Cu 177°).", "The strongest bonds, judged by their lengths, form layers, and the shortest contact between those is Br–Br at 3.83 Å.", "The relaxed crystal is itself among the listed phases, one from the Materials Project, and the Materials Project or the COD lists a sample in its space group."]}, "run_times": {"relaxation_and_ground_state": ["r²SCAN+rVV10 single point, 7 runs (11 atoms): from 7 s (49 k-points, spin-polarised) to 25 s (144 k-points, spin-polarised, light settings) on 4 vCPUs (AMD EPYC), summing to 80 s.", "r²SCAN+rVV10 single point, 6 runs (22 atoms, spin-polarised, light settings): from 9 s (72 k-points) to 26 s (100 k-points) on 16 vCPUs, summing to 82 s.", "r²SCAN+rVV10 relaxation, 8 runs: from 10 s (11 atoms, 675 k-points, 2 steps) to 23 s (22 atoms, 60 k-points, spin-polarised, 6 steps) on 16 vCPUs (AMD EPYC), summing to 2.3 min.", "r²SCAN+rVV10 single point with band energies, 4 runs (22 atoms, 128 k-points, spin-polarised): from 20 s (bands at 5 k-points) to 51 s (bands at 90 k-points) on 16 vCPUs, summing to 2.4 min.", "Together these used 1.7 vCPU-hours."]}}